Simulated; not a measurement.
{"formula": "Y3CuSiS7", "space_group": "P6_3", "property": "point defect", "of": {"defect": "Cr on Cu's site"}, "method": {"name": "DD-RSH-CAM supercell at one k-point, with the atoms held where r²SCAN left them after a search in PBEsol, and corrected for its size", "program": "VASP 6.6.1, with our DFT code for the band gap and the permittivities, and pydefect 0.10.1 for the correction", "known_error": "Only four levels of V to Ni in semiconductors were checked, which were 0.5 eV from measured ones on average and up to 1.2."}, "notes": ["Charges from +5 to −3 were calculated, in a supercell of 48 atoms whose images lie 9.9 Å apart. There, at one mean-value k-point, away from Γ, VASP relaxed 50 defect structures with PBEsol, and then, with r²SCAN, the best at each charge that the defect held. A relaxation stops, often at its first step in the second functional, once it is predicted to gain under 4 meV more in the first or 8 meV in the second, and that gain is counted. One that runs out of steps may have up to 50 meV left. The size correction (after Kumagai and Oba) uses a static permittivity of 14.5 to 17.0 by axis.", "Only the nearest neighbours are listed, so longer bonds may be left out.", "The remaining notes are on the crystal's structure and ground state.", "r²SCAN puts Cu's and Ag's filled d levels too high, so such a compound's gap is typically 0.6 to 1.1 eV too narrow, and can close."], "caution": "Some of these results are doubtful; see the notes after them.", "structure": {"cell": {"a": 9.887, "c": 5.704}, "sites": [["Y", "6c", 0.1291, 0.3574, 0], ["Cu", "2a", 0, 0, 0.4558], ["Si", "2b", "1/3", "2/3", 0.5892], ["S", "2b", "1/3", "2/3", 0.2209], ["S", "6c", 0.0941, 0.2565, 0.4713], ["S", "6c", 0.1072, 0.5835, 0.7375]], "relaxed_in": "r²SCAN", "starting_structure": "a calculated one from the Materials Project"}, "values": {"host_band_gap_eV": 3.12, "stable_charges": null, "transition_levels": [{"charges": "+5/+4", "above_valence_band_eV": null, "below_conduction_band_eV": null}, {"charges": "+4/+2", "above_valence_band_eV": null, "below_conduction_band_eV": null}, {"charges": "+2/+1", "above_valence_band_eV": null, "below_conduction_band_eV": null}, {"charges": "+1/0", "above_valence_band_eV": null, "below_conduction_band_eV": null}]}, "ground_state": {"method": "r²SCAN", "program": "our DFT code", "energy_above_hull_meV_per_atom": 0, "magnetic_order": "none"}, "notes_on_the_results": {"notes": ["VASP then ran DD-RSH-CAM on eight of the defect's structures and on the perfect cell, with the atoms held. Those are the states that were stable in r²SCAN or might become so, with any other spin that lay lowest in PBEsol but that neither of the two could hold, and the hybrid hasn't tested any other charge. The valence-band top is the perfect cell's highest level, moved by r²SCAN's step from its k-point to the true top, and the gap of 3.1 eV is DD-RSH-CAM's by our DFT code. DD-RSH-CAM's share of exact exchange falls from 100% at short range to 15% at long range, which is the inverse of the crystal's electronic permittivity, and is half way between at 0.4 Å. In our tests DD-RSH-CAM gives Cu₂O its measured gap, but makes those of CuCl, CuBr and CuI 0.5 to 0.8 eV too wide.", "As the Fermi level rises through the gap, the defect's charge seems to go from +5 to +4, then +2, then +1, then 0. (+5/+4) isn't settled, and came out 0.52 eV above the valence-band top and 2.60 eV below the conduction-band bottom. (+4/+2) isn't settled: at a charge of +3, a further electron may well be held like the one before it, but this method can't show by how much. Whatever that state's energy, the charges +4 and +2 cross 0.57 eV above the valence-band top and 2.55 eV below the conduction-band bottom. The charge of +2 may not be stable at all, since the state at a charge of +3 may lie lower. (+2/+1) isn't settled, and came out 1.31 eV above the valence-band top and 1.81 eV below the conduction-band bottom. (+1/0) isn't settled, and came out 2.35 eV above the valence-band top and 0.77 eV below the conduction-band bottom. No negative state was found to be stable in the gap.", "Counting from the valence-band top, the study from r²SCAN's energies, in HSE06's gap of 2.7 eV, has (+2/+1) at 1.50 eV; (+1/0) at 1.76 eV. That puts (+2/+1) 1.25 eV and (+1/0) 0.99 eV below HSE06's conduction-band bottom.", "At a charge of +2, with three unpaired electrons and 92% of the atoms' spin on one Cr, it has 6 S at 2.38 to 2.58 Å and 1 Cu at 2.53 Å, where Cu had 3 S at 2.22 Å, and lies 1.2 Å off the site, and one Cu atom has moved 0.9 Å away from the defect's site. At a charge of +4, with five unpaired electrons and 60% of the atoms' spin on one Cr, it has 6 S at 2.42 to 2.46 Å and 1 Cu at 2.91 Å, where Cu had 3 S at 2.22 Å and 1 Cu at 2.85 Å, and lies 1.3 Å off the site, and 3 Cu atoms have moved 1.1 to 1.4 Å off their sites. At a charge of +1, with four unpaired electrons and 96% of the atoms' spin on one Cr, it has 5 S at 2.40 to 2.63 Å and 1 Cu at 2.51 Å, where Cu had 3 S at 2.22 Å, and lies 1.0 Å off the site. At a charge of +5, with two unpaired electrons and 51% of the atoms' spin on one Cr, it has 6 S at 2.37 to 2.47 Å, where Cu had 3 S at 2.22 Å, and lies 1.3 Å off the site, and 2 Cu atoms have moved 1.2 to 1.4 Å off their sites. At a charge of 0, with five unpaired electrons and 89% of the atoms' spin on one Cr, it has 3 S at 2.34 Å and 1 Cu at 2.69 Å, where Cu had 3 S at 2.22 Å and 1 Cu at 2.85 Å, and lies 0.3 Å off the site.", "In DD-RSH-CAM some of the charge is in a band at a charge of −1 and −2, so those are left out.", "At a charge of +4, DD-RSH-CAM leaves a force of 1.1 eV/Å, net of any in the perfect cell, on an atom, so that state might gain up to some tenths of an eV by relaxing.", "Where Cr has a partly filled d or f shell, its levels are less sure, since its structures and spins come from semilocal functionals, and a hybrid too can misplace such a shell. At a charge of +5 the host's own atoms have taken moments in the hybrid, which the runs without spin lack. That can make it far too stable, so these levels and energies can't be trusted. At a charge of +5 the correction for the cell's size is 3.2 eV. It takes the charge as a point, and hasn't been tested here at so high a charge, so what rests on that state is less sure than usual."]}, "run_times": {"this_property": ["Our DFT code, r²SCAN DFPT permittivity and Born charges with their ground state (24 atoms, 45 k-points, further k-points of its own for the field's response): 36 s on 16 vCPUs (AMD EPYC).", "Our DFT code, RPA@r²SCAN dielectric matrix at one q-point with its ground state (24 atoms, 2 k-points, 2,014 empty bands, 150 eV screening cutoff): 2.4 min on 16 vCPUs (Intel Xeon).", "Our DFT code, DD-RSH-CAM single point (24 atoms, 36 k-points): 4.2 min on 16 vCPUs (Intel Xeon).", "Our DFT code, DD-RSH-CAM's screened stand-in single point with band energies (24 atoms, 36 k-points, bands at 2 k-points): 4.9 min on 16 vCPUs (Intel Xeon).", "Our DFT code, r²SCAN single point (24 atoms, 36 k-points): 24 s on 4 vCPUs (Intel Xeon).", "Our DFT code, HSE06 single point with band energies (24 atoms, 36 k-points, bands at 2 k-points): 3.7 min on 16 vCPUs (Intel Xeon).", "Our DFT code, r²SCAN single point with band energies (24 atoms, 45 k-points, bands at 4 k-points): 35 s on 4 vCPUs (Intel Xeon).", "Our DFT code, r²SCAN DFPT Γ-point phonons, permittivity and Born charges with their ground state (24 atoms, 45 k-points, further k-points of its own for the field's response): 1.9 min on 16 vCPUs (AMD EPYC).", "pydefect, finite-size charge corrections, 66 runs: 1 to 4 s each on 4 vCPUs, summing to 2.9 min.", "Its runs, timed or not, include those on the perfect crystal, and the semilocal search for the defect's structures."]}}